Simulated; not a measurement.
{"formula": "BaTi5O11", "space_group": "P2_1/c", "property": "point defect", "of": {"defect": "Al on Ti's site", "site": ["Ti", "4e", 0.4906, 0.1743, 0.07]}, "method": {"name": "HSE06 supercell at one k-point, with the atoms relaxed from where r²SCAN left them after a search in PBEsol, and corrected for its size, with r²SCAN's changes of energy in a larger supercell of 272 atoms", "program": "VASP 6.6.1, with our DFT code for the band gap and the permittivities, and pydefect 0.10.1 for the correction", "known_error": "Only two deep acceptors' levels were checked, which were 0.06 and 0.13 eV deeper than measured; those tests had no larger supercell and no relaxation in the hybrid."}, "notes": ["This Al has no valence electron left to give once the defect's charge is −1, so at +1 the further holes are on the host's atoms. Only the nearest neighbours are listed, so longer bonds may be left out. An element's sites are numbered in the order in which the structure lists them.", "In such a compound of Ti, HSE06's gap may be too wide as well as too narrow, and the levels' depths err with it.", "The remaining notes are on the crystal's structure and ground state.", "In a wide-gap oxide of Ti, V, Nb, Ta, Mo or W, the gap in r²SCAN is typically 0 to 15% below the measured edge of absorption, by our tests."], "caution": "Some of these results are doubtful; see the notes after them.", "structure": {"cell": {"a": 7.545, "b": 14.091, "c": 9.939, "beta": 130.28}, "sites": [["Ba", "4e", 0.0344, 0.0823, 0.2346], ["Ti", "4e", 0.0239, 0.661, 0.6559], ["Ti", "4e", 0.2395, 0.1758, 0.6894], ["Ti", "4e", 0.295, 0.6611, 0.0512], ["Ti", "4e", 0.4764, 0.5095, 0.7314], ["Ti", "4e", 0.4906, 0.1743, 0.07], ["O", "4e", 0.0195, 0.6037, 0.84], ["O", "4e", 0.0123, 0.7477, 0.0063], ["O", "4e", 0.2114, 0.5716, 0.6713], ["O", "4e", 0.2346, 0.2394, 0.8709], ["O", "4e", 0.2474, 0.0871, 0.0254], ["O", "4e", 0.2666, 0.7412, 0.8749], ["O", "4e", 0.2809, 0.0833, 0.5835], ["O", "4e", 0.2991, 0.5909, 0.2281], ["O", "4e", 0.4799, 0.2412, 0.2428], ["O", "4e", 0.4988, 0.0979, 0.9119], ["O", "4e", 0.5063, 0.5745, 0.1065]], "relaxed_in": "r²SCAN", "starting_structure": "a measured one from the Crystallography Open Database"}, "values": {"host_band_gap_eV": 4.37, "stable_charges": null, "transition_levels": [{"charges": "+1/-1", "above_valence_band_eV": null, "below_conduction_band_eV": null}]}, "ground_state": {"method": "r²SCAN", "program": "our DFT code", "energy_above_hull_meV_per_atom": 1, "magnetic_order": "none"}, "notes_on_the_results": {"notes": ["Charges from +1 to −1 were calculated, in a supercell of 136 atoms whose images lie 9.9 Å apart. There, at one mean-value k-point, away from Γ, VASP relaxed 108 defect structures with PBEsol, and then, with r²SCAN, the best at each charge that the defect held. A relaxation stops, often at its first step in the second functional, once it is predicted to gain under 4 meV more in the first or 8 meV in the second, and that gain is counted. One that runs out of steps may have up to 50 meV left. The size correction (after Kumagai and Oba) uses a static permittivity of 41 to 60 by axis. Each of three sites of Ti had its own search through the charges. The numbers here are for the site Ti5, on which the defect costs least in r²SCAN, to within 0.05 eV, at a charge of +1. Of the five sites that Ti has, only three were calculated.", "VASP then relaxed the perfect cell and four of the defect's structures in HSE06, on the same lattice. The perfect cell's atoms moved by up to 0.04 Å, which gained 0.20 eV, and the defect's structures were given the same moves beforehand. The valence-band top is the perfect cell's highest level, moved by r²SCAN's step from its k-point to the true top. The gap of 4.37 eV is HSE06's by our DFT code on r²SCAN's structure, plus the 0.08 eV by which relaxing widened it at the cell's k-point.", "The study in r²SCAN has these doubts. At a charge of +1, but for the move of the valence-band top to HSE06's, holes are bound hardly more deeply than in the perfect crystal, if at all, and may lie on the host. So that charge isn't counted. Whether a charge more positive than −1 is stable isn't known, since that turns on an energy that this method can't give. The hybrid started only from its structures, so a level beside a charge of +1 isn't settled here either.", "With r²SCAN, VASP also relaxed the states that are stable or nearly so in a larger supercell, of 272 atoms whose images lie 15.3 Å apart, and corrected them likewise. That changed their energies by +0.02 eV at +1, 0.00 eV at 0 and 0.00 eV at −1. HSE06 wasn't run in that cell, and its energies at those charges are given the same changes.", "As the Fermi level rises through the gap, the defect's charge seems to go from +1 to −1. (+1/−1) isn't settled, and came out 1.30 eV above the valence-band top and 3.06 eV below the conduction-band bottom. It takes more than one electron at once (negative U), and there the charge 0 lies 0.38 eV higher.", "Counting from the valence-band top, the study from r²SCAN's energies, in HSE06's gap of 4.29 eV on r²SCAN's structure, has (+1/−1) at 1.10 eV. Not all of that study's levels are settled.", "At a charge of −1, it has 6 O at 1.85 to 1.96 Å, where Ti had 6 O at 1.87 to 2.01 Å. At a charge of +1, it has 6 O at 1.81 to 2.04 Å, where Ti had 6 O at 1.87 to 2.01 Å, and lies 0.3 Å off the site, and two O have formed a bond of 1.48 Å.", "The defect's own relaxation in HSE06 gained 0.05 eV at +1, 0.04 eV at 0 and 0.02 eV at −1.", "The following capture's numbers are only for information, and aren't settled, since one of its two states isn't counted as stable. At a charge of 0 the defect can capture an electron from the conduction-band bottom, which frees 3.44 eV. The atoms then move, by 2.7 amu^½ Å in mass-weighted distance, and give 1.54 eV to phonons, so the emission peaks at 1.90 eV. Of that relaxation, 0.28 eV is the correction for the cell's size, mostly for the ions' polarisation beyond it. The motion and its forces are only those within the cell. By the forces that set off that motion, the phonons' mean energy is 59 meV, and so the Huang–Rhys factor is 26. That makes the band 0.71 eV wide at half its height in the cold, and 0.79 eV at 300 K. The two states' parabolas cross 0.58 eV up, which is the classical barrier to capture without light. Any error in HSE06's gap passes into these energies. This capture is at the level (0/−1), 0.93 eV above the valence-band top and 3.44 eV below the conduction-band bottom. That isn't among the levels above, since the state at a charge of 0 misses being stable by 0.38 eV where it comes nearest. In that state, with one unpaired electron and 77% of the atoms' spin on one O, it has 6 O at 1.87 to 1.98 Å, where Ti had 6 O at 1.87 to 2.01 Å.", "The levels on the other sites are only for information, and are from r²SCAN's energies in the first supercell, counted from HSE06's valence-band top. On Ti3 it costs 0.27 eV more in mid-gap, and has (+1/−1) at 1.25 eV. On Ti4 it costs 0.41 eV more in mid-gap, and has (+3/−1) at 1.18 eV."]}, "run_times": {"this_property": ["Our DFT code, r²SCAN single point (68 atoms, 12 k-points): 27 s on 4 vCPUs (Intel Xeon 6975P-C).", "Our DFT code, HSE06 single point with band energies (68 atoms, 8 k-points, bands at 4 k-points): 9.8 min on 32 vCPUs (Intel Xeon).", "Our DFT code, r²SCAN single point with band energies (68 atoms, 24 k-points, bands at 4 k-points): 56 s on 4 vCPUs (AMD EPYC 9R45).", "Our DFT code, r²SCAN DFPT Γ-point phonons, permittivity and Born charges with their ground state (68 atoms, 12 k-points, further k-points of its own for the field's response): 8.8 min on 16 vCPUs (AMD EPYC).", "pydefect, finite-size charge corrections, 121 runs: 2 to 9 s each on 4 vCPUs (AMD EPYC), summing to 7.1 min.", "Its runs, timed or not, include those on the perfect crystal, and the semilocal search for the defect's structures."]}}